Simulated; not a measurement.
{"material": "amorphous Ga₂Sn₂O₇ on 4H-SiC", "family": "amorphous insulators on GaN and silicon carbide", "design": {"channel": "4H-SiC", "host": "Sn", "guest": "Ga", "share": 0.5, "nitrogen": 0}, "what": "one periodic stack of amorphous Ga₂Sn₂O₇ and 4H-SiC(0001), with two interfaces", "formula": "Ga20Sn20C120H24O82Si120", "method": "Quenched from the melt with the learned potential PET-MAD, and partly relaxed in r²SCAN with the channel's inner planes held. The barriers use this stack's line-up, HSE06 edges for the channel, and dielectric-dependent PBE0 edges for the vibrating glass. The channel is two mirrored halves, whose backs are capped with hydrogen and face each other across a gap.", "check_against_measurements": {"summary": "Barriers for holes were compared with 18 photoemission values from three groups, mostly of simple oxides on GaN. A change of insulator within one group's values was 0.63 eV off, against 1.03 eV for predicting no change, but among the metal oxides alone it was hardly better than predicting no change. Barriers for electrons failed the same check (1.6 eV off, no better than no change), and oxynitrides, the interface's own dipole and the other properties are unchecked.", "properties": {"barrier for holes": {"bar": "missed, with an error in a change of 0.63 eV, where 0.5 was allowed and predicting no change gives 1.03", "least_change_taken_as_resolved": "0.65 eV"}}, "failed": {"barrier for electrons": "an error in a change of 1.63 eV, against a bar of 0.50 and 1.60 for predicting no change"}}, "known_limit": "Against 12 measured cases on GaN and SiC, ten of this method's conduction edges were within about 0.8 eV, as often high as low. MgO's was about 3 eV too low, and that of an oxide of Al and Ti 1.5 eV too high. So a change in the barrier for electrons between insulators was no better than predicting none.", "caveats": ["By our own rule, a cell is partly crystallised if its cations' strongest Bragg peak is over half a perfect crystal's. Glassy ones have 0.15 to 0.4 of it, and some lie between.", "The hybrid's gaps of these glasses can miss those of real films by about 2 eV either way. Silica's is 9.9 eV against a measured 8.9 (Afanas'ev and Stesmans, 2000), and MgO's barriers on GaN are 2.3 eV for holes and 0.1 for electrons, against a measured 1.2 and 2.8 (Supardan and colleagues, 2019)."], "quench_ps": 13.8, "partly_crystallised": false, "strongest_bragg_peak_of_the_cations": 0.378, "barriers_ev": {"electrons": -2.159, "holes": 2.4}, "r2scan_gap_at_one_k_point_ev": 0.648, "largest_force_left_ev_angstrom": 0.068, "structure_from_learned_potential": {"lattice_angstrom": [[9.228, 5.328, 0.0], [-9.228, 5.328, 0.0], [0.0, 0.0, 45.421]], "sites_fractional": [["Si", 0.0002, 0.5007, 0.604], ["Si", 0.172, 0.8374, 0.6033], ["Si", 0.0023, 0.0028, 0.6036], ["Si", 0.1673, 0.3357, 0.6039], ["Si", 0.335, 0.6685, 0.6029], ["Si", 0.3342, 0.1684, 0.603], ["Si", 0.5016, 0.5034, 0.6032], ["Si", 0.667, 0.8342, 0.6028], ["Si", 0.5024, 0.002, 0.6034], ["Si", 0.67, 0.3396, 0.6039], ["Si", 0.8351, 0.6714, 0.604], ["Si", 0.8334, 0.1702, 0.6043], ["C", 0.1677, 0.6677, 0.5899], ["C", 0.3372, 0.0028, 0.5888], ["C", 0.1668, 0.1687, 0.5893], ["C", 0.3346, 0.5018, 0.5895], ["C", 0.5018, 0.8354, 0.5889], ["C", 0.5024, 0.3368, 0.5899], ["C", 0.6686, 0.6693, 0.589], ["C", 0.8341, 0.0027, 0.5904], ["C", 0.6678, 0.1707, 0.5901], ["C", 0.8353, 0.5049, 0.5896], ["C", 0.0024, 0.8357, 0.59], ["C", 0.9997, 0.3338, 0.5896], ["Si", 0.1666, 0.6667, 0.5483], ["Si", 0.3341, 0.0004, 0.5479], ["Si", 0.1663, 0.1668, 0.5481], ["Si", 0.3334, 0.5002, 0.5481], ["Si", 0.5001, 0.8336, 0.5478], ["Si", 0.5006, 0.334, 0.5483], ["Si", 0.667, 0.667, 0.5479], ["Si", 0.8336, 0.0008, 0.5483], ["Si", 0.6667, 0.1675, 0.5483], ["Si", 0.8336, 0.501, 0.5483], ["Si", 0.0003, 0.8335, 0.5483], ["Si", 0.9997, 0.3331, 0.5483], ["C", 0.1667, 0.5, 0.5342], ["C", 0.3333, 0.8333, 0.5342], ["C", 0.1667, 1.0, 0.5342], ["C", 0.3333, 0.3333, 0.5342], ["C", 0.5, 0.6667, 0.5342], ["C", 0.5, 0.1667, 0.5342], ["C", 0.6667, 0.5, 0.5342], ["C", 0.8333, 0.8333, 0.5342], ["C", 0.6667, 1.0, 0.5342], ["C", 0.8333, 0.3333, 0.5342], ["C", 0.0, 0.6667, 0.5342], ["C", 0.0, 0.1667, 0.5342], ["Si", 0.1667, 0.5, 0.4925], ["Si", 0.3333, 0.8333, 0.4925], ["Si", 0.1667, 1.0, 0.4925], ["Si", 0.3333, 0.3333, 0.4925], ["Si", 0.5, 0.6667, 0.4925], ["Si", 0.5, 0.1667, 0.4925], ["Si", 0.6667, 0.5, 0.4925], ["Si", 0.8333, 0.8333, 0.4925], ["Si", 0.6667, 1.0, 0.4925], ["Si", 0.8333, 0.3333, 0.4925], ["Si", 0.0, 0.6667, 0.4925], ["Si", 0.0, 0.1667, 0.4925], ["C", 0.1667, 0.6667, 0.4786], ["C", 0.3333, 0.0, 0.4786], ["C", 0.1667, 0.1667, 0.4786], ["C", 0.3333, 0.5, 0.4786], ["C", 0.5, 0.8333, 0.4786], ["C", 0.5, 0.3333, 0.4786], ["C", 0.6667, 0.6667, 0.4786], ["C", 0.8333, 0.0, 0.4786], ["C", 0.6667, 0.1667, 0.4786], ["C", 0.8333, 0.5, 0.4786], ["C", 0.0, 0.8333, 0.4786], ["C", 0.0, 0.3333, 0.4786], ["Si", 0.1667, 0.6667, 0.437], ["Si", 0.3333, 0.0, 0.437], ["Si", 0.1667, 0.1667, 0.437], ["Si", 0.3333, 0.5, 0.437], ["Si", 0.5, 0.8333, 0.437], ["Si", 0.5, 0.3333, 0.437], ["Si", 0.6667, 0.6667, 0.437], ["Si", 0.8333, 0.0, 0.437], ["Si", 0.6667, 0.1667, 0.437], ["Si", 0.8333, 0.5, 0.437], ["Si", 0.0, 0.8333, 0.437], ["Si", 0.0, 0.3333, 0.437], ["C", 1.0, 0.5, 0.4233], ["C", 0.1667, 0.8333, 0.4233], ["C", 0.0, 0.0, 0.4233], ["C", 0.1667, 0.3333, 0.4233], ["C", 0.3333, 0.6667, 0.4233], ["C", 0.3333, 0.1667, 0.4233], ["C", 0.5, 0.5, 0.4233], ["C", 0.6667, 0.8333, 0.4233], ["C", 0.5, 1.0, 0.4233], ["C", 0.6667, 0.3333, 0.4233], ["C", 0.8333, 0.6667, 0.4233], ["C", 0.8333, 0.1667, 0.4233], ["Si", 1.0, 0.5, 0.3816], ["Si", 0.1667, 0.8333, 0.3816], ["Si", 0.0, 0.0, 0.3816], ["Si", 0.1667, 0.3333, 0.3816], ["Si", 0.3333, 0.6667, 0.3816], ["Si", 0.3333, 0.1667, 0.3816], ["Si", 0.5, 0.5, 0.3816], ["Si", 0.6667, 0.8333, 0.3816], ["Si", 0.5, 1.0, 0.3816], ["Si", 0.6667, 0.3333, 0.3816], ["Si", 0.8333, 0.6667, 0.3816], ["Si", 0.8333, 0.1667, 0.3816], ["C", 0.1667, 0.6667, 0.3677], ["C", 0.3333, 0.0, 0.3677], ["C", 0.1667, 0.1667, 0.3677], ["C", 0.3333, 0.5, 0.3677], ["C", 0.5, 0.8333, 0.3677], ["C", 0.5, 0.3333, 0.3677], ["C", 0.6667, 0.6667, 0.3677], ["C", 0.8333, 0.0, 0.3677], ["C", 0.6667, 0.1667, 0.3677], ["C", 0.8333, 0.5, 0.3677], ["C", 0.0, 0.8333, 0.3677], ["C", 0.0, 0.3333, 0.3677], ["H", 0.1667, 0.6667, 0.3442], ["H", 0.3333, 0.0, 0.3442], ["H", 0.1667, 0.1667, 0.3442], ["H", 0.3333, 0.5, 0.3442], ["H", 0.5, 0.8333, 0.3442], ["H", 0.5, 0.3333, 0.3442], ["H", 0.6667, 0.6667, 0.3442], ["H", 0.8333, 0.0, 0.3442], ["H", 0.6667, 0.1667, 0.3442], ["H", 0.8333, 0.5, 0.3442], ["H", 0.0, 0.8333, 0.3442], ["H", 0.0, 0.3333, 0.3442], ["Si", 0.9971, 0.4982, 0.999], ["Si", 0.1671, 0.836, 0.9986], ["Si", 0.0, 0.0028, 0.9988], ["Si", 0.1622, 0.3327, 0.0011], ["Si", 0.328, 0.6631, 0.9981], ["Si", 0.3319, 0.1663, 0.9997], ["Si", 0.498, 0.4997, 0.9997], ["Si", 0.6643, 0.8351, 0.9993], ["Si", 0.4948, 0.9981, 0.0005], ["Si", 0.6657, 0.3354, 0.0003], ["Si", 0.8339, 0.6703, 0.9995], ["Si", 0.8322, 0.167, 0.0008], ["C", 0.1634, 0.666, 0.0127], ["C", 0.3317, 0.0013, 0.0143], ["C", 0.1667, 0.1679, 0.0139], ["C", 0.3315, 0.4995, 0.0135], ["C", 0.4952, 0.8309, 0.0134], ["C", 0.4987, 0.3333, 0.0136], ["C", 0.6651, 0.6677, 0.0133], ["C", 0.8325, 0.0005, 0.0138], ["C", 0.6641, 0.167, 0.0138], ["C", 0.8328, 0.5017, 0.0136], ["C", 0.9998, 0.8355, 0.0131], ["C", 0.9972, 0.3338, 0.0146], ["Si", 0.1661, 0.6666, 0.0546], ["Si", 0.3329, 0.0001, 0.0554], ["Si", 0.1667, 0.1667, 0.0553], ["Si", 0.3333, 0.5003, 0.0551], ["Si", 0.4988, 0.8324, 0.0549], ["Si", 0.4997, 0.3332, 0.0552], ["Si", 0.6665, 0.667, 0.0549], ["Si", 0.8334, 0.9999, 0.0551], ["Si", 0.6661, 0.1668, 0.0553], ["Si", 0.8337, 0.5005, 0.0551], ["Si", 0.0, 0.8337, 0.0548], ["Si", 0.9995, 0.3335, 0.0556], ["C", 0.1667, 0.5, 0.0692], ["C", 0.3333, 0.8333, 0.0692], ["C", 0.1667, 1.0, 0.0692], ["C", 0.3333, 0.3333, 0.0692], ["C", 0.5, 0.6667, 0.0692], ["C", 0.5, 0.1667, 0.0692], ["C", 0.6667, 0.5, 0.0692], ["C", 0.8333, 0.8333, 0.0692], ["C", 0.6667, 1.0, 0.0692], ["C", 0.8333, 0.3333, 0.0692], ["C", 0.0, 0.6667, 0.0692], ["C", 0.0, 0.1667, 0.0692], ["Si", 0.1667, 0.5, 0.1109], ["Si", 0.3333, 0.8333, 0.1109], ["Si", 0.1667, 1.0, 0.1109], ["Si", 0.3333, 0.3333, 0.1109], ["Si", 0.5, 0.6667, 0.1109], ["Si", 0.5, 0.1667, 0.1109], ["Si", 0.6667, 0.5, 0.1109], ["Si", 0.8333, 0.8333, 0.1109], ["Si", 0.6667, 1.0, 0.1109], ["Si", 0.8333, 0.3333, 0.1109], ["Si", 0.0, 0.6667, 0.1109], ["Si", 0.0, 0.1667, 0.1109], ["C", 0.1667, 0.6667, 0.1248], ["C", 0.3333, 0.0, 0.1248], ["C", 0.1667, 0.1667, 0.1248], ["C", 0.3333, 0.5, 0.1248], ["C", 0.5, 0.8333, 0.1248], ["C", 0.5, 0.3333, 0.1248], ["C", 0.6667, 0.6667, 0.1248], ["C", 0.8333, 0.0, 0.1248], ["C", 0.6667, 0.1667, 0.1248], ["C", 0.8333, 0.5, 0.1248], ["C", 0.0, 0.8333, 0.1248], ["C", 0.0, 0.3333, 0.1248], ["Si", 0.1667, 0.6667, 0.1663], ["Si", 0.3333, 0.0, 0.1663], ["Si", 0.1667, 0.1667, 0.1663], ["Si", 0.3333, 0.5, 0.1663], ["Si", 0.5, 0.8333, 0.1663], ["Si", 0.5, 0.3333, 0.1663], ["Si", 0.6667, 0.6667, 0.1663], ["Si", 0.8333, 0.0, 0.1663], ["Si", 0.6667, 0.1667, 0.1663], ["Si", 0.8333, 0.5, 0.1663], ["Si", 0.0, 0.8333, 0.1663], ["Si", 0.0, 0.3333, 0.1663], ["C", 1.0, 0.5, 0.18], ["C", 0.1667, 0.8333, 0.18], ["C", 0.0, 0.0, 0.18], ["C", 0.1667, 0.3333, 0.18], ["C", 0.3333, 0.6667, 0.18], ["C", 0.3333, 0.1667, 0.18], ["C", 0.5, 0.5, 0.18], ["C", 0.6667, 0.8333, 0.18], ["C", 0.5, 1.0, 0.18], ["C", 0.6667, 0.3333, 0.18], ["C", 0.8333, 0.6667, 0.18], ["C", 0.8333, 0.1667, 0.18], ["Si", 1.0, 0.5, 0.2217], ["Si", 0.1667, 0.8333, 0.2217], ["Si", 0.0, 0.0, 0.2217], ["Si", 0.1667, 0.3333, 0.2217], ["Si", 0.3333, 0.6667, 0.2217], ["Si", 0.3333, 0.1667, 0.2217], ["Si", 0.5, 0.5, 0.2217], ["Si", 0.6667, 0.8333, 0.2217], ["Si", 0.5, 1.0, 0.2217], ["Si", 0.6667, 0.3333, 0.2217], ["Si", 0.8333, 0.6667, 0.2217], ["Si", 0.8333, 0.1667, 0.2217], ["C", 0.1667, 0.6667, 0.2356], ["C", 0.3333, 0.0, 0.2356], ["C", 0.1667, 0.1667, 0.2356], ["C", 0.3333, 0.5, 0.2356], ["C", 0.5, 0.8333, 0.2356], ["C", 0.5, 0.3333, 0.2356], ["C", 0.6667, 0.6667, 0.2356], ["C", 0.8333, 0.0, 0.2356], ["C", 0.6667, 0.1667, 0.2356], ["C", 0.8333, 0.5, 0.2356], ["C", 0.0, 0.8333, 0.2356], ["C", 0.0, 0.3333, 0.2356], ["H", 0.1667, 0.6667, 0.2592], ["H", 0.3333, 0.0, 0.2592], ["H", 0.1667, 0.1667, 0.2592], ["H", 0.3333, 0.5, 0.2592], ["H", 0.5, 0.8333, 0.2592], ["H", 0.5, 0.3333, 0.2592], ["H", 0.6667, 0.6667, 0.2592], ["H", 0.8333, 0.0, 0.2592], ["H", 0.6667, 0.1667, 0.2592], ["H", 0.8333, 0.5, 0.2592], ["H", 0.0, 0.8333, 0.2592], ["H", 0.0, 0.3333, 0.2592], ["Sn", 0.0581, 0.4369, 0.8246], ["O", 0.0429, 0.8809, 0.6852], ["O", 0.3309, 0.1692, 0.638], ["Sn", 0.5317, 0.5131, 0.7231], ["Sn", 0.3514, 0.342, 0.8254], ["Ga", 0.5814, 0.0277, 0.888], ["O", 0.6632, 0.8471, 0.9639], ["O", 0.6603, 0.6558, 0.6854], ["O", 0.7982, 0.9822, 0.6891], ["O", 0.4753, 0.1697, 0.7394], ["Sn", 0.0874, 0.9884, 0.8777], ["O", 0.3248, 0.6123, 0.8973], ["O", 0.6894, 0.0472, 0.7525], ["O", 0.4135, 0.9076, 0.7979], ["O", 0.2592, 0.37, 0.917], ["O", 0.1804, 0.8506, 0.9635], ["O", 0.1926, 0.881, 0.8598], ["Sn", 0.18, 0.8817, 0.7161], ["O", 0.3374, 0.02, 0.686], ["O", 0.7769, 0.4578, 0.9132], ["Ga", 0.9892, 0.8571, 0.7708], ["Sn", 0.9184, 0.0855, 0.8218], ["O", 0.0043, 0.9981, 0.6397], ["Ga", 0.676, 0.1982, 0.832], ["O", 0.7472, 0.1639, 0.8683], ["O", 0.8578, 0.8238, 0.739], ["Ga", 0.3249, 0.9863, 0.9405], ["Ga", 0.8151, 0.3196, 0.9399], ["O", 0.8324, 0.6774, 0.7972], ["O", 0.161, 0.0137, 0.7451], ["Ga", 0.8145, 0.2322, 0.77], ["O", 0.2426, 0.5986, 0.7526], ["O", 0.3542, 0.3703, 0.743], ["Ga", 0.6607, 0.9962, 0.9447], ["O", 0.1909, 0.8515, 0.6387], ["Ga", 0.5072, 0.189, 0.6986], ["O", 0.9756, 0.366, 0.9119], ["O", 0.4993, 0.4926, 0.9637], ["O", 0.0365, 0.717, 0.7441], ["O", 0.1302, 0.6753, 0.9154], ["O", 0.9143, 0.7672, 0.8895], ["Sn", 0.3625, 0.706, 0.7191], ["Sn", 0.9519, 0.5939, 0.8914], ["O", 0.3474, 0.679, 0.639], ["O", 0.0089, 0.0175, 0.9634], ["O", 0.4402, 0.4031, 0.8638], ["O", 0.6946, 0.5167, 0.7466], ["Ga", 0.3192, 0.1932, 0.7539], ["O", 0.0672, 0.5928, 0.8018], ["O", 0.6186, 0.7296, 0.8465], ["O", 0.2582, 0.4599, 0.8186], ["O", 0.49, 0.9956, 0.9643], ["O", 0.8333, 0.6721, 0.9634], ["Ga", 0.546, 0.8609, 0.8221], ["Ga", 0.3339, 0.8416, 0.6611], ["O", 0.3551, 0.8827, 0.742], ["Ga", 0.8694, 0.5477, 0.7293], ["O", 0.3402, 0.1911, 0.7951], ["O", 0.7108, 0.0431, 0.8176], ["O", 0.67, 0.1767, 0.6874], ["Ga", 0.5092, 0.0449, 0.7639], ["Sn", 0.1596, 0.1737, 0.9381], ["O", 0.1675, 0.3414, 0.639], ["O", 0.6851, 0.3587, 0.6402], ["O", 0.8981, 0.9471, 0.8548], ["Ga", 0.1871, 0.0517, 0.6636], ["O", 0.007, 0.3545, 0.6953], ["Sn", 0.6699, 0.525, 0.9407], ["O", 0.5067, 0.9907, 0.6396], ["Ga", 0.666, 0.0119, 0.6686], ["Ga", 0.4075, 0.4964, 0.8923], ["O", 0.3271, 0.1593, 0.9631], ["Ga", 0.5007, 0.669, 0.6617], ["Sn", 0.3005, 0.0165, 0.8239], ["O", 0.6751, 0.922, 0.9045], ["O", 0.9892, 0.4773, 0.9627], ["Sn", 0.7231, 0.8755, 0.7557], ["O", 0.6654, 0.8308, 0.6394], ["O", 0.5327, 0.3717, 0.6913], ["O", 0.4005, 0.9353, 0.9076], ["O", 0.2175, 0.0489, 0.9135], ["O", 0.3621, 0.5373, 0.6924], ["O", 0.1473, 0.3274, 0.965], ["O", 0.0158, 0.2593, 0.85], ["Sn", 0.7404, 0.4565, 0.7897], ["O", 0.8239, 0.6754, 0.6405], ["O", 0.9647, 0.2583, 0.7936], ["Sn", 0.2778, 0.7613, 0.8809], ["O", 0.8318, 0.5049, 0.6901], ["O", 0.9954, 0.493, 0.6393], ["O", 0.5623, 0.4668, 0.8066], ["O", 0.5126, 0.5175, 0.6393], ["O", 0.6061, 0.606, 0.9068], ["O", 0.5967, 0.7721, 0.7918], ["Sn", 0.7337, 0.7961, 0.8837], ["Sn", 0.8573, 0.3498, 0.6685], ["O", 0.6711, 0.1482, 0.9218], ["O", 0.4932, 0.8312, 0.6836], ["O", 0.8193, 0.1701, 0.6407], ["O", 0.2158, 0.7322, 0.6937], ["O", 0.4645, 0.8674, 0.8573], ["O", 0.8227, 0.1673, 0.9647], ["O", 0.6403, 0.2159, 0.7876], ["O", 0.8187, 0.3926, 0.8255], ["O", 0.0072, 0.1049, 0.903], ["O", 0.1944, 0.1818, 0.6915], ["Ga", 0.9241, 0.2092, 0.8869], ["O", 0.8619, 0.4154, 0.7574], ["Sn", 0.1748, 0.5052, 0.9337], ["Sn", 0.1758, 0.3458, 0.6821], ["Sn", 0.8507, 0.8479, 0.6714], ["O", 0.6749, 0.3503, 0.9636], ["O", 0.5471, 0.7103, 0.7341], ["O", 0.9068, 0.9685, 0.7871], ["Sn", 0.2112, 0.7357, 0.7764], ["Ga", 0.6727, 0.5036, 0.6638], ["O", 0.1897, 0.1197, 0.8415], ["Ga", 0.6656, 0.6662, 0.8127], ["O", 0.1509, 0.8776, 0.7942], ["O", 0.0808, 0.5753, 0.8613], ["O", 0.49, 0.1359, 0.8442], ["O", 0.3162, 0.647, 0.9625]]}, "structure_after_r2scan": {"lattice_angstrom": [[9.228, 5.328, 0.0], [-9.228, 5.328, 0.0], [0.0, 0.0, 45.421]], "sites_fractional": [["Si", 0.0001, 0.4992, 0.604], ["Si", 0.1713, 0.8359, 0.6033], ["Si", 0.0019, 0.001, 0.6032], ["Si", 0.1671, 0.3338, 0.6036], ["Si", 0.3343, 0.6664, 0.6026], ["Si", 0.3341, 0.1667, 0.6032], ["Si", 0.5009, 0.501, 0.6028], ["Si", 0.6666, 0.8323, 0.6024], ["Si", 0.502, 1.0, 0.6034], ["Si", 0.6695, 0.3372, 0.6036], ["Si", 0.8344, 0.669, 0.6036], ["Si", 0.8331, 0.1677, 0.6041], ["C", 0.1672, 0.6665, 0.5901], ["C", 0.3368, 0.0013, 0.5891], ["C", 0.1669, 0.1671, 0.5895], ["C", 0.3342, 0.5001, 0.5896], ["C", 0.5014, 0.8336, 0.5891], ["C", 0.5018, 0.3347, 0.5901], ["C", 0.668, 0.6674, 0.5891], ["C", 0.8338, 0.0008, 0.5905], ["C", 0.6675, 0.1686, 0.5903], ["C", 0.835, 0.5028, 0.5898], ["C", 0.002, 0.8341, 0.5901], ["C", 0.9996, 0.3324, 0.5898], ["Si", 0.1665, 0.6664, 0.5482], ["Si", 0.3342, 0.0002, 0.5479], ["Si", 0.1664, 0.1665, 0.5481], ["Si", 0.3334, 0.4999, 0.5479], ["Si", 0.5001, 0.8333, 0.5477], ["Si", 0.5004, 0.3335, 0.5481], ["Si", 0.6668, 0.6666, 0.5477], ["Si", 0.8335, 0.0004, 0.5482], ["Si", 0.6666, 0.1671, 0.5482], ["Si", 0.8336, 0.5007, 0.5481], ["Si", 0.0003, 0.8332, 0.5482], ["Si", 0.9996, 0.3328, 0.5482], ["C", 0.1667, 0.5, 0.5342], ["C", 0.3333, 0.8333, 0.5342], ["C", 0.1667, 1.0, 0.5342], ["C", 0.3333, 0.3333, 0.5342], ["C", 0.5, 0.6667, 0.5342], ["C", 0.5, 0.1667, 0.5342], ["C", 0.6667, 0.5, 0.5342], ["C", 0.8333, 0.8333, 0.5342], ["C", 0.6667, 1.0, 0.5342], ["C", 0.8333, 0.3333, 0.5342], ["C", 0.0, 0.6667, 0.5342], ["C", 0.0, 0.1667, 0.5342], ["Si", 0.1667, 0.5, 0.4925], ["Si", 0.3333, 0.8333, 0.4925], ["Si", 0.1667, 1.0, 0.4925], ["Si", 0.3333, 0.3333, 0.4925], ["Si", 0.5, 0.6667, 0.4925], ["Si", 0.5, 0.1667, 0.4925], ["Si", 0.6667, 0.5, 0.4925], ["Si", 0.8333, 0.8333, 0.4925], ["Si", 0.6667, 1.0, 0.4925], ["Si", 0.8333, 0.3333, 0.4925], ["Si", 0.0, 0.6667, 0.4925], ["Si", 0.0, 0.1667, 0.4925], ["C", 0.1667, 0.6667, 0.4786], ["C", 0.3333, 0.0, 0.4786], ["C", 0.1667, 0.1667, 0.4786], ["C", 0.3333, 0.5, 0.4786], ["C", 0.5, 0.8333, 0.4786], ["C", 0.5, 0.3333, 0.4786], ["C", 0.6667, 0.6667, 0.4786], ["C", 0.8333, 0.0, 0.4786], ["C", 0.6667, 0.1667, 0.4786], ["C", 0.8333, 0.5, 0.4786], ["C", 0.0, 0.8333, 0.4786], ["C", 0.0, 0.3333, 0.4786], ["Si", 0.1667, 0.6667, 0.437], ["Si", 0.3333, 0.0, 0.437], ["Si", 0.1667, 0.1667, 0.437], ["Si", 0.3333, 0.5, 0.437], ["Si", 0.5, 0.8333, 0.437], ["Si", 0.5, 0.3333, 0.437], ["Si", 0.6667, 0.6667, 0.437], ["Si", 0.8333, 0.0, 0.437], ["Si", 0.6667, 0.1667, 0.437], ["Si", 0.8333, 0.5, 0.437], ["Si", 0.0, 0.8333, 0.437], ["Si", 0.0, 0.3333, 0.437], ["C", 1.0, 0.5, 0.4233], ["C", 0.1667, 0.8333, 0.4233], ["C", 0.0, 0.0, 0.4233], ["C", 0.1667, 0.3333, 0.4233], ["C", 0.3333, 0.6667, 0.4233], ["C", 0.3333, 0.1667, 0.4233], ["C", 0.5, 0.5, 0.4233], ["C", 0.6667, 0.8333, 0.4233], ["C", 0.5, 1.0, 0.4233], ["C", 0.6667, 0.3333, 0.4233], ["C", 0.8333, 0.6667, 0.4233], ["C", 0.8333, 0.1667, 0.4233], ["Si", 1.0, 0.5, 0.3816], ["Si", 0.1667, 0.8333, 0.3816], ["Si", 0.0, 0.0, 0.3816], ["Si", 0.1667, 0.3333, 0.3816], ["Si", 0.3333, 0.6667, 0.3816], ["Si", 0.3333, 0.1667, 0.3816], ["Si", 0.5, 0.5, 0.3816], ["Si", 0.6667, 0.8333, 0.3816], ["Si", 0.5, 1.0, 0.3816], ["Si", 0.6667, 0.3333, 0.3816], ["Si", 0.8333, 0.6667, 0.3816], ["Si", 0.8333, 0.1667, 0.3816], ["C", 0.1667, 0.6667, 0.3677], ["C", 0.3333, 0.0, 0.3677], ["C", 0.1667, 0.1667, 0.3677], ["C", 0.3333, 0.5, 0.3677], ["C", 0.5, 0.8333, 0.3677], ["C", 0.5, 0.3333, 0.3677], ["C", 0.6667, 0.6667, 0.3677], ["C", 0.8333, 0.0, 0.3677], ["C", 0.6667, 0.1667, 0.3677], ["C", 0.8333, 0.5, 0.3677], ["C", 0.0, 0.8333, 0.3677], ["C", 0.0, 0.3333, 0.3677], ["H", 0.1667, 0.6667, 0.3442], ["H", 0.3333, 0.0, 0.3442], ["H", 0.1667, 0.1667, 0.3442], ["H", 0.3333, 0.5, 0.3442], ["H", 0.5, 0.8333, 0.3442], ["H", 0.5, 0.3333, 0.3442], ["H", 0.6667, 0.6667, 0.3442], ["H", 0.8333, 0.0, 0.3442], ["H", 0.6667, 0.1667, 0.3442], ["H", 0.8333, 0.5, 0.3442], ["H", 0.0, 0.8333, 0.3442], ["H", 0.0, 0.3333, 0.3442], ["Si", 0.9978, 0.4967, 0.9995], ["Si", 0.1675, 0.834, 0.9988], ["Si", 0.9999, 0.0009, 0.9992], ["Si", 0.1626, 0.331, 0.0014], ["Si", 0.3287, 0.6617, 0.9985], ["Si", 0.3323, 0.1645, 0.9999], ["Si", 0.4982, 0.4977, 0.9999], ["Si", 0.6649, 0.8331, 0.9997], ["Si", 0.4962, 0.9974, 0.0006], ["Si", 0.6661, 0.3329, 0.0008], ["Si", 0.8339, 0.6684, 0.9996], ["Si", 0.8329, 0.1653, 0.0017], ["C", 0.164, 0.6647, 0.0128], ["C", 0.3324, 0.9998, 0.0141], ["C", 0.1669, 0.1663, 0.0138], ["C", 0.3319, 0.498, 0.0134], ["C", 0.496, 0.8299, 0.0133], ["C", 0.4988, 0.3314, 0.0136], ["C", 0.6653, 0.666, 0.0133], ["C", 0.8328, 0.9986, 0.014], ["C", 0.6646, 0.1654, 0.014], ["C", 0.8331, 0.5001, 0.0135], ["C", 0.0002, 0.8337, 0.0129], ["C", 0.9981, 0.3326, 0.0147], ["Si", 0.166, 0.6663, 0.0548], ["Si", 0.3331, 0.9999, 0.0554], ["Si", 0.1668, 0.1664, 0.0554], ["Si", 0.3334, 0.5, 0.0552], ["Si", 0.4987, 0.8322, 0.055], ["Si", 0.4996, 0.3327, 0.0554], ["Si", 0.6664, 0.6667, 0.0551], ["Si", 0.8334, 0.9995, 0.0554], ["Si", 0.666, 0.1664, 0.0556], ["Si", 0.8338, 0.5003, 0.0553], ["Si", 0.9999, 0.8333, 0.0548], ["Si", 0.9997, 0.3334, 0.0558], ["C", 0.1667, 0.5, 0.0692], ["C", 0.3333, 0.8333, 0.0692], ["C", 0.1667, 1.0, 0.0692], ["C", 0.3333, 0.3333, 0.0692], ["C", 0.5, 0.6667, 0.0692], ["C", 0.5, 0.1667, 0.0692], ["C", 0.6667, 0.5, 0.0692], ["C", 0.8333, 0.8333, 0.0692], ["C", 0.6667, 1.0, 0.0692], ["C", 0.8333, 0.3333, 0.0692], ["C", 0.0, 0.6667, 0.0692], ["C", 0.0, 0.1667, 0.0692], ["Si", 0.1667, 0.5, 0.1109], ["Si", 0.3333, 0.8333, 0.1109], ["Si", 0.1667, 1.0, 0.1109], ["Si", 0.3333, 0.3333, 0.1109], ["Si", 0.5, 0.6667, 0.1109], ["Si", 0.5, 0.1667, 0.1109], ["Si", 0.6667, 0.5, 0.1109], ["Si", 0.8333, 0.8333, 0.1109], ["Si", 0.6667, 1.0, 0.1109], ["Si", 0.8333, 0.3333, 0.1109], ["Si", 0.0, 0.6667, 0.1109], ["Si", 0.0, 0.1667, 0.1109], ["C", 0.1667, 0.6667, 0.1248], ["C", 0.3333, 0.0, 0.1248], ["C", 0.1667, 0.1667, 0.1248], ["C", 0.3333, 0.5, 0.1248], ["C", 0.5, 0.8333, 0.1248], ["C", 0.5, 0.3333, 0.1248], ["C", 0.6667, 0.6667, 0.1248], ["C", 0.8333, 0.0, 0.1248], ["C", 0.6667, 0.1667, 0.1248], ["C", 0.8333, 0.5, 0.1248], ["C", 0.0, 0.8333, 0.1248], ["C", 0.0, 0.3333, 0.1248], ["Si", 0.1667, 0.6667, 0.1663], ["Si", 0.3333, 0.0, 0.1663], ["Si", 0.1667, 0.1667, 0.1663], ["Si", 0.3333, 0.5, 0.1663], ["Si", 0.5, 0.8333, 0.1663], ["Si", 0.5, 0.3333, 0.1663], ["Si", 0.6667, 0.6667, 0.1663], ["Si", 0.8333, 0.0, 0.1663], ["Si", 0.6667, 0.1667, 0.1663], ["Si", 0.8333, 0.5, 0.1663], ["Si", 0.0, 0.8333, 0.1663], ["Si", 0.0, 0.3333, 0.1663], ["C", 1.0, 0.5, 0.18], ["C", 0.1667, 0.8333, 0.18], ["C", 0.0, 0.0, 0.18], ["C", 0.1667, 0.3333, 0.18], ["C", 0.3333, 0.6667, 0.18], ["C", 0.3333, 0.1667, 0.18], ["C", 0.5, 0.5, 0.18], ["C", 0.6667, 0.8333, 0.18], ["C", 0.5, 1.0, 0.18], ["C", 0.6667, 0.3333, 0.18], ["C", 0.8333, 0.6667, 0.18], ["C", 0.8333, 0.1667, 0.18], ["Si", 1.0, 0.5, 0.2217], ["Si", 0.1667, 0.8333, 0.2217], ["Si", 0.0, 0.0, 0.2217], ["Si", 0.1667, 0.3333, 0.2217], ["Si", 0.3333, 0.6667, 0.2217], ["Si", 0.3333, 0.1667, 0.2217], ["Si", 0.5, 0.5, 0.2217], ["Si", 0.6667, 0.8333, 0.2217], ["Si", 0.5, 1.0, 0.2217], ["Si", 0.6667, 0.3333, 0.2217], ["Si", 0.8333, 0.6667, 0.2217], ["Si", 0.8333, 0.1667, 0.2217], ["C", 0.1667, 0.6667, 0.2356], ["C", 0.3333, 0.0, 0.2356], ["C", 0.1667, 0.1667, 0.2356], ["C", 0.3333, 0.5, 0.2356], ["C", 0.5, 0.8333, 0.2356], ["C", 0.5, 0.3333, 0.2356], ["C", 0.6667, 0.6667, 0.2356], ["C", 0.8333, 0.0, 0.2356], ["C", 0.6667, 0.1667, 0.2356], ["C", 0.8333, 0.5, 0.2356], ["C", 0.0, 0.8333, 0.2356], ["C", 0.0, 0.3333, 0.2356], ["H", 0.1667, 0.6667, 0.2592], ["H", 0.3333, 0.0, 0.2592], ["H", 0.1667, 0.1667, 0.2592], ["H", 0.3333, 0.5, 0.2592], ["H", 0.5, 0.8333, 0.2592], ["H", 0.5, 0.3333, 0.2592], ["H", 0.6667, 0.6667, 0.2592], ["H", 0.8333, 0.0, 0.2592], ["H", 0.6667, 0.1667, 0.2592], ["H", 0.8333, 0.5, 0.2592], ["H", 0.0, 0.8333, 0.2592], ["H", 0.0, 0.3333, 0.2592], ["Sn", 0.0556, 0.4261, 0.825], ["O", 0.0379, 0.8747, 0.6855], ["O", 0.3315, 0.1659, 0.6385], ["Sn", 0.5317, 0.5066, 0.7222], ["Sn", 0.351, 0.3307, 0.8251], ["Ga", 0.5837, 0.0165, 0.8883], ["O", 0.665, 0.8433, 0.964], ["O", 0.6584, 0.649, 0.6856], ["O", 0.7944, 0.9722, 0.6897], ["O", 0.4741, 0.1613, 0.7388], ["Sn", 0.0866, 0.9808, 0.8779], ["O", 0.3266, 0.6073, 0.898], ["O", 0.6889, 0.0386, 0.7525], ["O", 0.4127, 0.8996, 0.7975], ["O", 0.2604, 0.363, 0.9172], ["O", 0.1823, 0.8459, 0.9635], ["O", 0.1938, 0.8747, 0.8597], ["Sn", 0.176, 0.8727, 0.7152], ["O", 0.3348, 0.0128, 0.6862], ["O", 0.7769, 0.4514, 0.9137], ["Ga", 0.9898, 0.8515, 0.7705], ["Sn", 0.9175, 0.0766, 0.822], ["O", 0.0028, 0.9953, 0.6399], ["Ga", 0.6737, 0.1893, 0.8314], ["O", 0.7419, 0.158, 0.8678], ["O", 0.855, 0.811, 0.7397], ["Ga", 0.3267, 0.982, 0.941], ["Ga", 0.8187, 0.3159, 0.9413], ["O", 0.8318, 0.6668, 0.7972], ["O", 0.1593, 0.0044, 0.7449], ["Ga", 0.8152, 0.2244, 0.7693], ["O", 0.2407, 0.5894, 0.752], ["O", 0.3585, 0.3657, 0.7437], ["Ga", 0.6656, 0.9937, 0.9457], ["O", 0.1888, 0.8496, 0.6391], ["Ga", 0.506, 0.1818, 0.6977], ["O", 0.9776, 0.3635, 0.9121], ["O", 0.4983, 0.4878, 0.9637], ["O", 0.0363, 0.7081, 0.744], ["O", 0.1322, 0.6721, 0.9155], ["O", 0.9149, 0.757, 0.8893], ["Sn", 0.3598, 0.6971, 0.7183], ["Sn", 0.9527, 0.5828, 0.8922], ["O", 0.3454, 0.6749, 0.6391], ["O", 0.0077, 0.0145, 0.9636], ["O", 0.4331, 0.389, 0.8641], ["O", 0.6926, 0.505, 0.7464], ["Ga", 0.3178, 0.1853, 0.7529], ["O", 0.0787, 0.5911, 0.8035], ["O", 0.6184, 0.7173, 0.8464], ["O", 0.2549, 0.4463, 0.8196], ["O", 0.4947, 0.9971, 0.964], ["O", 0.8324, 0.6678, 0.9634], ["Ga", 0.5444, 0.8521, 0.8216], ["Ga", 0.332, 0.8348, 0.6603], ["O", 0.353, 0.8738, 0.7417], ["Ga", 0.8686, 0.5384, 0.7289], ["O", 0.3347, 0.1806, 0.7944], ["O", 0.7096, 0.0333, 0.818], ["O", 0.67, 0.1704, 0.6877], ["Ga", 0.5082, 0.0367, 0.7631], ["Sn", 0.1594, 0.1675, 0.9385], ["O", 0.1687, 0.3389, 0.639], ["O", 0.6836, 0.3536, 0.6403], ["O", 0.8976, 0.9373, 0.8549], ["Ga", 0.1849, 0.0441, 0.6628], ["O", 0.0036, 0.3466, 0.6949], ["Sn", 0.669, 0.5179, 0.9415], ["O", 0.5057, 0.9862, 0.64], ["Ga", 0.6661, 0.0067, 0.6681], ["Ga", 0.4058, 0.4883, 0.8923], ["O", 0.3267, 0.1554, 0.9629], ["Ga", 0.4978, 0.6629, 0.661], ["Sn", 0.2969, 0.0064, 0.8233], ["O", 0.6773, 0.9119, 0.9037], ["O", 0.9906, 0.4747, 0.9628], ["Sn", 0.7211, 0.8664, 0.7549], ["O", 0.6651, 0.8276, 0.6396], ["O", 0.5311, 0.3645, 0.6911], ["O", 0.4028, 0.9318, 0.9075], ["O", 0.2156, 0.0411, 0.9135], ["O", 0.3593, 0.5288, 0.6923], ["O", 0.1475, 0.3241, 0.965], ["O", 0.0075, 0.2487, 0.8505], ["Sn", 0.7385, 0.4469, 0.789], ["O", 0.8223, 0.6713, 0.6405], ["O", 0.962, 0.2494, 0.7938], ["Sn", 0.2787, 0.7552, 0.8812], ["O", 0.829, 0.4965, 0.6901], ["O", 0.9951, 0.4918, 0.6395], ["O", 0.5625, 0.4562, 0.8071], ["O", 0.5111, 0.5129, 0.6393], ["O", 0.6057, 0.5953, 0.9065], ["O", 0.5975, 0.7642, 0.7916], ["Sn", 0.7335, 0.7838, 0.8834], ["Sn", 0.8558, 0.3449, 0.6675], ["O", 0.6864, 0.1426, 0.921], ["O", 0.4917, 0.824, 0.6838], ["O", 0.8193, 0.1646, 0.6409], ["O", 0.2135, 0.7245, 0.6933], ["O", 0.4633, 0.8579, 0.857], ["O", 0.8245, 0.1647, 0.9655], ["O", 0.6406, 0.207, 0.7868], ["O", 0.819, 0.3836, 0.8246], ["O", 0.0071, 0.0998, 0.903], ["O", 0.191, 0.1733, 0.6917], ["Ga", 0.9161, 0.2001, 0.888], ["O", 0.8657, 0.4099, 0.7576], ["Sn", 0.177, 0.4988, 0.9348], ["Sn", 0.1716, 0.3364, 0.6816], ["Sn", 0.8475, 0.8422, 0.6698], ["O", 0.6745, 0.3433, 0.9637], ["O", 0.5435, 0.701, 0.7346], ["O", 0.9063, 0.9605, 0.7871], ["Sn", 0.2101, 0.7275, 0.7755], ["Ga", 0.6686, 0.4975, 0.6629], ["O", 0.1859, 0.1094, 0.8413], ["Ga", 0.665, 0.6567, 0.8123], ["O", 0.1476, 0.8673, 0.794], ["O", 0.0796, 0.5653, 0.8618], ["O", 0.4872, 0.1322, 0.8422], ["O", 0.3172, 0.645, 0.9626]]}, "definitions": "The barrier for holes is the channel's valence edge less the insulator's, and that for electrons is the insulator's conduction edge less the channel's. By our own rule, the glass's valence edge passes over one filled level for every 20 anions, which in oxides usually puts it 0.2 to 0.7 eV under the highest, and with nitrogen can put it further. Its conduction edge passes over up to as many empty levels that are spread over fewer than ten atoms.", "run_times": ["r²SCAN and HSE06 on the channel's crystal (8 atoms): 8 s on 16 vCPUs (Intel Xeon).", "melt, quench and vibrations of the glass with PET-MAD, 6 runs (121 atoms): 1,995 to 3,324 s each on 4 vCPUs (AMD EPYC).", "r²SCAN relaxation of the glass in the DFT code, 6 runs (121 atoms): 168 to 764 s each on 16 vCPUs (AMD EPYC, Intel Xeon).", "levels of the glass in the DFT code, once with HSE06 and twice with dielectric-dependent PBE0, 6 runs (121 atoms): 390 to 684 s each on 16 vCPUs (AMD EPYC, Intel Xeon).", "melt and quench of the insulator on the channel with PET-MAD, 10 runs (290 atoms): 951 to 1,818 s each on 16 vCPUs (AMD EPYC, Intel Xeon).", "r²SCAN relaxation of the stack in the DFT code, 10 runs (386 atoms): 301 to 1,641 s each on 16 vCPUs (AMD EPYC, Intel Xeon)."]}